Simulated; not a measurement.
{"formula": "Cs2UO2(P2O7)", "space_group": "Pmmn", "property": "point defect", "of": {"defect": "interstitial H"}, "method": {"name": "HSE06 supercell at one k-point, with the atoms held where r²SCAN left them after a search in PBEsol, and corrected for its size", "program": "VASP 6.6.1, with our DFT code for the band gap and the permittivities, and pydefect 0.10.1 for the correction"}, "notes": ["Charges from +1 to −1 were calculated, in a supercell of 112 atoms whose images lie 12.4 Å apart. There, at one mean-value k-point, away from Γ, VASP relaxed twelve defect structures with PBEsol, and then, with r²SCAN, the best at each charge that the defect held. A relaxation stops, often at its first step in the second functional, once it is predicted to gain under 4 meV more in the first or 8 meV in the second, and that gain is counted. One that runs out of steps may have up to 50 meV left. The size correction (after Kumagai and Oba) uses a static permittivity of 5.4 to 9.0 by axis.", "Only its likeliest places were calculated, so a lower one may have been missed. Only the nearest neighbours are listed, so longer bonds may be left out.", "The remaining notes are on the crystal's structure and ground state.", "Where empty 5f levels set the gap, that in r²SCAN can be far narrower than a hybrid functional's, and we haven't tested it against measurement.", "With spin–orbit coupling a gap in r²SCAN is usually too narrow, so it needn't be nearer the real one than the gap without."], "caution": "Some of these results are doubtful; see the notes after them.", "structure": {"origin_choice": 2, "cell": {"a": 12.691, "b": 12.835, "c": 6.192}, "sites": [["Cs", "4e", 0.25, 0.0737, 0.4832], ["Cs", "4f", 0.5719, 0.25, 0.4926], ["U", "4c", 0, 0, 0], ["P", "4e", 0.25, 0.6328, 0.9938], ["P", "4f", 0.1313, 0.25, 0.9879], ["O", "2a", 0.25, 0.25, 0.0862], ["O", "2b", 0.25, 0.75, 0.0909], ["O", "4e", 0.25, 0.6331, 0.754], ["O", "4f", 0.1325, 0.25, 0.7483], ["O", "8g", 0.0453, 0.0118, 0.7274], ["O", "8g", 0.0811, 0.1535, 0.0942], ["O", "8g", 0.1515, 0.5849, 0.1004]], "relaxed_in": "r²SCAN", "starting_structure": "a calculated one from the Materials Project"}, "values": {"host_band_gap_eV": 4.35, "stable_charges": [1, 0], "transition_levels": [{"charges": "+1/0", "above_valence_band_eV": 3.19, "below_conduction_band_eV": 1.17}]}, "ground_state": {"method": "r²SCAN", "program": "our DFT code", "energy_above_hull_meV_per_atom": 0, "magnetic_order": "none"}, "notes_on_the_results": {"notes": ["VASP then ran HSE06 on two of the defect's structures and on the perfect cell, with the atoms held. Those are the states that were stable in r²SCAN or might become so, and the hybrid hasn't tested any other charge. The valence-band top is the perfect cell's highest level, moved by r²SCAN's step from its k-point to the true top, and the gap of 4.4 eV is HSE06's by our DFT code. These values leave out spin–orbit coupling, which narrows the ground state's gap by 0.21 eV.", "As the Fermi level rises through the gap, the defect's charge goes from +1 to 0. (+1/0) lies 3.19 eV above the valence-band top and 1.17 eV below the conduction-band bottom. No negative state was found to be stable in the gap.", "Counting from the valence-band top, the study from r²SCAN's energies, in the same gap, has (+1/0) at 2.95 eV.", "At a charge of +1, it has 1 O at 1.04 Å. At a charge of 0, with one unpaired electron and 92% of the atoms' spin on one U, it has 1 O at 1.04 Å.", "At a charge of 0, HSE06 leaves a force of 1.8 eV/Å, net of any in the perfect cell, on an atom, so that state might gain up to some tenths of an eV by relaxing.", "Much of the conduction-band bottom lies on U, whose 5f levels r²SCAN misplaces, so the defect's levels are less sure than usual.", "HSE06 often makes so wide a gap too narrow, by a few tenths of an eV or, in the widest, by over 2 eV, so levels may lie further from one edge or both than is given, and one just inside the true gap may be missed.", "The remaining notes are on the crystal's structure and ground state.", "The ground state's band edges weren't searched for again with spin–orbit coupling, so its gap with that may be too wide."], "on_the_method": {"known_error": "This sort of defect wasn't checked systematically, but donors' levels deeper than 0.1 eV were 0.3 eV from measured ones on average, and anion vacancies' 0.5 eV."}}, "run_times": {"this_property": ["Our DFT code, r²SCAN single point (56 atoms, 12 k-points): 32 s on 4 vCPUs (AMD EPYC).", "Our DFT code, HSE06 single point with band energies (56 atoms, 6 k-points, bands at 1 k-point): 3.2 min on 32 vCPUs (AMD EPYC).", "Our DFT code, r²SCAN single point with band energies (56 atoms, 45 k-points, bands at 4 k-points): 20 s on 16 vCPUs (AMD EPYC).", "Our DFT code, r²SCAN DFPT Γ-point phonons, permittivity and Born charges with their ground state (56 atoms, 24 k-points, 96-point k-mesh for the field's response in a reduced basis): 73 min on 32 vCPUs (AMD EPYC).", "pydefect, finite-size charge corrections, 13 runs: 2 to 5 s each on 4 vCPUs, summing to 41 s.", "Its runs, timed or not, include those on the perfect crystal, and the semilocal search for the defect's structures."]}}